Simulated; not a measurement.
{"formula": "TlSc(SO4)2", "space_group": "P-3m1", "property": "effective masses", "method": {"name": "r²SCAN without spin–orbit coupling or phonons, as the bare bands' conductivity masses, averaged over each edge's carriers at 300 K", "program": "The DFT code and BoltzTraP2 26.3.1", "known_error": "We have no test on bands as narrow as its holes', whose masses depend strongly on the functional, and whose real carriers often hop as small polarons, while in our tests the electrons' masses of 12 semiconductors were 8% off HSE06's."}, "notes": ["A carrier's mass is the harmonic mean over directions.", "The distance to the next band is the least at one k-point, among the states within 0.1 eV of the edge.", "Spin–orbit coupling on its heavy atoms can change the masses markedly.", "Values are capped at 50 mₑ. A heavier mass is only rough, and the interpolation's noise can make it far too light.", "The remaining notes are on the crystal's structure and ground state.", "The gap in r²SCAN is typically 20 to 30% too narrow, by our tests."], "structure": {"cell": {"a": 5.263, "c": 7.964}, "sites": [["Tl", "1a", 0, 0, 0], ["Sc", "1b", 0, 0, 0.5], ["S", "2d", "1/3", "2/3", 0.2775], ["O", "2d", "1/3", "2/3", 0.0957], ["O", "6i", 0.1811, 0.8189, 0.3431]], "relaxed_in": "r²SCAN", "starting_structure": "a calculated one from the Materials Cloud three-dimensional crystals database, as copied in the data set Massive Atomic Diversity"}, "values": {"electron_mass_mₑ": 1.6, "electron_masses_by_direction_mₑ": {"in the ab plane": 1.1, "along c": "over 50"}, "electron_density_of_states_mass_mₑ": 2.4, "effective_density_of_conduction_states_at_300_K_per_cm3": 9.5e+19, "conduction_bottom_at": "A", "distance_to_the_next_conduction_band_eV": 0.25, "hole_mass_mₑ": 4.1, "hole_masses_by_direction_mₑ": {"in the ab plane": 3.7, "along c": 5.0}, "hole_density_of_states_mass_mₑ": 14, "effective_density_of_valence_states_at_300_K_per_cm3": 1.4e+21, "valence_top_at": "M", "distance_to_the_next_valence_band_eV": 0.0}, "ground_state": {"method": "r²SCAN", "program": "dft", "energy_above_hull_meV_per_atom": 9, "magnetic_order": "none"}, "notes_on_the_results": {"notes": ["Electrons, whose edge lies at A: 1.05 mₑ in the ab plane and 110 along c, with a harmonic mean of 1.57. Their density-of-states mass, with all bands and valleys, is 2.43 mₑ. At the edge's own wavevector, the next band lies 0.34 eV higher. Among the states within 0.1 eV of the edge, that vertical distance falls to about 0.25 eV.", "The remaining notes are on the crystal's structure and ground state.", "The crystal lies 9 meV per atom above another structure of this formula, one built by analogy with a form of TlScSe₂O₈, in space group C2/m."]}, "run_times": {"this_property": ["r²SCAN single point with band energies, 3 runs (12 atoms, 75 k-points): from 6 s (bands at 1 k-point) to 9 s (bands at 50 k-points) on 4 vCPUs (AMD EPYC), summing to 23 s.", "r²SCAN single point with band energies, 3 runs (12 atoms, 75 k-points): from 8 s (bands at 258 k-points) to 15 s (bands at 320 k-points) on 16 vCPUs (AMD EPYC), summing to 34 s.", "BoltzTraP2, band interpolation and Boltzmann transport (12 atoms, 9 bands, 299 irreducible k-points): 9 s on 4 vCPUs (AMD EPYC).", "Together these used 11 vCPU-minutes."]}}